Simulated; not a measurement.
{"formula": "SrMgRhZn", "space_group": "R3m", "property": "relaxed structure and formation energy", "method": {"name": "r²SCAN", "program": "dft", "known_error": "On alloys and other crystals with few anions or none in our tests, it missed measured formation enthalpies by 0.05 eV per atom and volumes by 1.5% on average. Its competing phases and elements may have used any of our builds. Put on one zero, their energies agreed within 0.13 meV per atom in nine of ten, but about one magnetic run in fifty ended in another state."}, "notes": ["A learned potential took the relaxation's first steps, and DFT finished it. No distortion of lower symmetry was looked for, except any that an order of spins or orbitals brings, so the crystal may be unstable against one.", "The hull is built from a list of measured and predicted phases of these elements, in the same method. Most of those were relaxed by a learned potential and then loosely by DFT, which in a few left the potential's cell as it was.", "In our tests the cohesive energies of 22 transition metals missed by 0.4 eV per atom on average, and a compound carries its elements' errors in proportion.", "The states at the Fermi level are averaged over about 0.1 eV.", "The formation energy is relative to fcc Sr (ferromagnetic in r²SCAN, unlike the real metal; the moments lower that metal by about 8 meV per Sr atom), hcp Mg, fcc Rh and hcp Zn.", "Our list of phases has no other structure of this formula, so none was compared."], "values": {"formation_energy_eV_per_atom": -0.316, "energy_above_hull_meV_per_atom": 83, "cohesive_energy_eV_per_atom": 2.92, "band_gap_eV": 0.0, "states_at_fermi_level_per_eV_per_atom": 0.42, "unenhanced_sommerfeld_coefficient_mJ_per_K2_per_mol_of_atoms": 0.98, "density_g_per_cm3": 4.85, "volume_Å3_per_atom": 23.97, "magnetic_order": "none", "dimensions_of_bonding": 3, "is_polar": true, "nearest_neighbours_Å": {"Rh–Zn": 2.54, "Mg–Rh": 2.7, "Sr–Mg": 3.22}, "neighbours": {"Sr": "4 Mg (1 at 3.22 and 3 at 3.56 Å), 3 Zn at 3.36 Å and 4 Rh (1 at 3.39 and 3 at 3.44 Å)", "Mg": "3 Rh at 2.70 Å, 3 Zn at 2.74 Å and 4 Sr (1 at 3.22 and 3 at 3.56 Å)", "Rh": "3 Zn at 2.54 Å, 3 Mg at 2.70 Å and 4 Sr (1 at 3.39 and 3 at 3.44 Å)", "Zn": "3 Rh at 2.54 Å, 3 Mg at 2.74 Å and 3 Sr at 3.36 Å"}, "lowest_mixture_of_other_formulas": [{"formula": "Mg2RhZn", "space_group": "Cmcm", "share_of_atoms": 0.5, "formation_energy_eV_per_atom": -0.423, "structure_is_from": "OQMD"}, {"formula": "Sr2RhZn", "space_group": "R3m", "share_of_atoms": 0.5, "formation_energy_eV_per_atom": -0.373, "structure_is_from": "Alexandria"}], "energy_above_that_mixture_meV_per_atom": 83}, "structure": {"cell": {"a": 4.403, "c": 17.132}, "sites": [["Sr", "3a", 0, 0, 0], ["Mg", "3a", 0, 0, 0.188], ["Rh", "3a", 0, 0, 0.8021], ["Zn", "3a", 0, 0, 0.4618]], "relaxed_in": "r²SCAN", "before_relaxation": {"source": "a calculated one from the Alexandria database", "space_group": "R3m", "cell": {"a": 4.444, "c": 17.066}, "sites": [["Sr", "3a", 0, 0, 0], ["Mg", "3a", 0, 0, 0.1905], ["Rh", "3a", 0, 0, 0.8023], ["Zn", "3a", 0, 0, 0.4619]]}}, "notes_on_the_results": {"notes": ["No lower state came from starting with parallel or opposed spins."]}, "run_times": {"relaxation_and_ground_state": ["The learned potential PET-MAD, first guess at the structure, which DFT may not use (4 atoms): 9 s on 4 vCPUs (AMD EPYC).", "r²SCAN single point, 9 runs: from 5 s (4 atoms, 338 k-points, light settings) to 30 s (8 atoms, 160 k-points, spin-polarised, light settings) on 4 vCPUs (AMD EPYC), summing to 2.1 min.", "r²SCAN single point (8 atoms, 196 k-points, spin-polarised, light settings): 8 s on 16 vCPUs (AMD EPYC).", "r²SCAN relaxation (4 atoms, 500 k-points, 6 steps): 17 s on 4 vCPUs (AMD EPYC).", "r²SCAN relaxation (4 atoms, 2,560 k-points, 5 steps): 12 s on 16 vCPUs (AMD EPYC).", "r²SCAN single point with band energies (4 atoms, 500 k-points, bands at 264 k-points): 13 s on 4 vCPUs (AMD EPYC).", "Together these used 16 vCPU-minutes."]}}